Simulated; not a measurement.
{"formula": "BaLa2Ag2Sn2", "space_group": "R-3m", "property": "optical response and colour of a metal", "method": {"name": "r²SCAN", "program": "dft", "known_error": "In our tests on 21 metals, its reflectance near 633 nm missed the measured one by 4 percentage points in the median, but by 19 to 28 in copper, TiN and AuAl₂, and in an earlier test by 38 in VN."}, "notes": ["The spectrum is that of independent particles, without local fields or spin–orbit coupling. The free electrons' damping isn't calculated, but taken as 0.1 eV. The transitions between bands are smeared by 0.1 eV, and their lifetimes, which would smooth peaks and dips, are left out.", "A reflectance is a flat surface's at normal incidence, and the colour is that of its mirror reflection in daylight. They and ε are means over polarisations. The film is free-standing and has that mean ε, and the sunlight is AM1.5G. The sphere is far smaller than the wavelength, and a value for a range is a mean over photon energy.", "r²SCAN puts the filled d bands of Ag too high, so any transitions from them begin too low, in a true metal by some tenths of an eV. r²SCAN misplaces the f levels of La, so the transitions from or to them are unreliable."], "caution": "Some of these results are doubtful; see the notes after them.", "values": {"unscreened_plasma_energy_of_free_electrons_eV": null, "polarisation_of_plasmon_and_onset": "none, as they are those of the mean ε", "lowest_plasmon_eV": null, "interband_onset_eV": null, "reflectance_percent": {"450 nm": 57, "550 nm": 56, "633 nm": 55, "650 nm": 55}, "permittivity_at_633_nm": {"ε1": 6.9, "ε2": 27}, "interband_ε2": {"0.5 eV": 15, "0.75 eV": 9.2, "1 eV": 12, "1.25 eV": 21, "1.5 eV": 27, "2 eV": 27, "3 eV": 12, "5 eV": 5.8}, "colour_CIELAB": {"L*": 80, "a*": -1, "b*": -1, "C*": 1}, "sunlight_absorbed_by_an_opaque_piece_percent": 47, "daylight_through_a_10_nm_film_percent": 18, "width_of_hyperbolic_range_eV": 0.0, "absorption_of_a_small_sphere_in_water_um2_per_um3": {"400 to 700 nm": 14, "700 to 1350 nm": 2.6}, "mean_interband_ε2_from_800_to_2500_nm": 16}, "structure": {"cell": {"a": 4.946, "c": 29.792}, "sites": [["Ba", "3a", 0, 0, 0], ["La", "6c", 0, 0, 0.14], ["Ag", "6c", 0, 0, 0.4336], ["Sn", "6c", 0, 0, 0.2553]], "relaxed_in": "r²SCAN", "starting_structure": "a calculated one from the Alexandria database"}, "ground_state": {"method": "r²SCAN", "program": "dft", "energy_above_hull_meV_per_atom": 105, "magnetic_order": "none"}, "notes_on_the_results": {"notes": ["In this method it is a semimetal, whose few free carriers depend on how the Fermi level is smeared. Their plasma energy comes out about 0.7 eV, which is too rough to count as a value, and the plasmon gets none either.", "Up to 8 eV, the mean ε₂ of the transitions between bands has local peaks of 29 at 1.7 eV and 7.9 at 4.6 eV. It is already over 1 at 0.3 eV, the lowest energy that is looked at, so no onset is given.", "The absorption of a small sphere of it in water has no strong, clear peak between 0.5 and 5 eV, but rises to 88 μm² per μm³ by 5 eV. The sphere's plasmon needs ε₁ near −3.5 and a small ε₂.", "From 3.74 eV to 4.15 eV, ε₁ is negative for one polarisation and positive for another, and that is the widest of several such stretches. But to count as hyperbolic it has to be larger in size than ε₂ in both, and no such range is 0.05 eV wide. Within that stretch it comes nearest at 3.96 eV, where ε is −1.4 + 5.8i across c and 2.1 + 8.3i along c.", "The remaining notes are on the crystal's structure and ground state.", "The ground state's bands, in r²SCAN, touch or overlap only slightly, and that functional can close a real gap."]}, "run_times": {"this_property": ["r²SCAN single point with independent-particle optics (7 atoms, 338 k-points, 169-point k-mesh for the optics, 136 bands, k·p interpolation between the k-points): 62 s on 4 vCPUs (Intel Xeon)."]}}